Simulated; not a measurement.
{"material": "amorphous Si₈₀Ca₂₀ oxide", "family": "silicate glasses and oxynitrides", "design": {"base": "Si", "second": "Ca", "second_percent": 20, "third": null, "third_percent": 0, "fourth": null, "fourth_percent": 0, "nitrogen": 0}, "nominal_atomic_percent": {"Ca": 7.14, "O": 64.29, "Si": 28.57}, "method": "One cell of this glass, which learned potentials quenched from the melt and DFT then relaxed. One cell's values scatter about the glass's. Springs kept the hot anions from pairing. So fast a quench leaves more disorder than a real glass has, and the composition may really crystallise or unmix. VASP then calculated the cells in r²SCAN+rVV10 at one k-point, without spin. A cell counts as relaxed if no force is over 0.15 eV/Å. A learned potential proposes how the ions follow a strain or a field, and directions in which it slides are pinned. That can leave one cell's modulus a fifth too high. The moduli are Voigt's averages, an upper bound. Neighbours are counted within 1.32 times the cation's usual distance to its three nearest anions, and their means are over the cations. The mean bond length averages each kind of bond's median. The formation energy is from the elements' crystals and molecules, whose runs had their own cutoff and k-meshes, with no correction. The electrons' responses are plain r²SCAN's. The spectrum is of independent electrons on a finer mesh, with the empty bands raised by HSE06's shift. Tauc's line is fitted where α is 30,000 to 200,000 per cm, and no gap is given where it ends well below the cells' lowest transitions. The index is at 633 nm, from ε∞ in a finite field, with that spectrum's dispersion.", "check_against_measurements": {"summary": "Against measurements on dense films and bulk glasses of oxides and oxynitrides, this method's mean error, and its root-mean-square error in a change, were: density 1% low and 5% (45 cases); Young's modulus 18% low and 21% (29 cases); index 1% high and 3% (34 cases); dielectric constant κ 3% low and 37% (76 cases); Tauc gap 13% low and 23% (31 cases, and 1 with no value). Over amorphous materials of all sorts, they were 1% high and 2% for 50 bond lengths, and 1% high and 13% for 53 coordination numbers. No formation energy or thermal conductivity was compared.", "properties": {"density": {"bar": "met", "least_change_taken_as_resolved": "12%"}, "Young's modulus": {"bar": "missed, with an error in a change of 21% (23% among films), against a bar of 11% and 64% for predicting no change", "least_change_taken_as_resolved": "26%"}, "refractive index": {"bar": "missed, with an error in a change of 4.1% among films, against a bar of 3.5% and 19% for predicting no change", "least_change_taken_as_resolved": "7%"}, "dielectric constant κ": {"bar": "missed, with an error in a change of 37% (45% among films), against a bar of 15% and 90% for predicting no change", "least_change_taken_as_resolved": "57%"}, "Tauc gap": {"bar": "missed, with an error in a change of 23%, against a bar of 9% and 39% for predicting no change", "least_change_taken_as_resolved": "26%"}, "mean bond length": {"bar": "missed, with an error in a change of 2.7% among films, against a bar of 2% and 22% for predicting no change", "least_change_taken_as_resolved": "4%"}, "mean coordination number": {"bar": "missed, with an error in a change of 13% (15% among films), against a bar of 10% and 69% for predicting no change", "least_change_taken_as_resolved": "17%"}}}, "atoms_in_the_cell": {"Ca": 7, "O": 63, "Si": 28}, "density_g_per_cm3": 2.511, "youngs_modulus_gpa": 59.8, "mean_coordination": 4.371, "mean_bond_length_angstrom": 1.822, "formation_energy_ev_per_atom": -3.049, "bulk_modulus_gpa": 36.51, "shear_modulus_gpa": 24.368, "failures": [], "structure_from_the_learned_potential": {"cubic_cell_side_angstrom": 11.144, "positions_angstrom": {"Ca": [[9.854, 6.503, 7.872], [10.495, 3.19, 5.636], [4.932, 4.783, 1.048], [2.973, 9.907, 8.822], [2.23, 3.907, 3.726], [5.183, 1.534, 1.836], [9.952, 11.038, 7.832]], "O": [[1.419, 1.525, 11.09], [0.543, 9.824, 6.131], [3.457, 2.01, 3.274], [10.677, 10.835, 0.265], [10.115, 0.81, 2.541], [2.113, 10.125, 0.069], [6.697, 9.536, 2.557], [0.841, 6.384, 2.501], [3.42, 1.367, 9.544], [4.545, 6.877, 6.046], [9.552, 5.961, 3.543], [7.919, 10.108, 9.043], [8.93, 1.891, 7.863], [4.376, 1.777, 6.239], [4.27, 11.053, 4.721], [0.146, 1.217, 6.385], [5.515, 2.805, 8.952], [9.949, 4.352, 7.461], [2.592, 0.106, 6.857], [9.562, 3.174, 1.35], [7.943, 7.864, 0.821], [8.668, 2.625, 3.677], [5.015, 0.191, 7.921], [0.766, 7.327, 7.037], [2.695, 5.468, 7.259], [0.782, 10.845, 9.09], [7.358, 9.158, 5.083], [7.619, 10.532, 0.49], [6.754, 8.18, 7.412], [3.851, 2.77, 0.567], [5.28, 5.161, 7.862], [3.36, 5.584, 2.578], [2.228, 3.802, 9.964], [4.308, 4.258, 5.525], [2.473, 8.274, 5.198], [6.275, 5.991, 11.044], [9.756, 3.327, 9.921], [0.214, 4.702, 0.272], [2.704, 8.149, 1.788], [0.613, 5.155, 4.869], [0.782, 9.904, 2.334], [6.042, 2.461, 4.237], [6.516, 3.285, 6.583], [3.28, 10.716, 2.356], [2.85, 7.792, 8.608], [5.867, 0.633, 10.294], [4.37, 9.51, 6.59], [8.089, 7.319, 9.489], [6.562, 3.355, 1.965], [9.357, 9.516, 2.194], [9.252, 8.731, 7.094], [7.12, 7.161, 3.446], [2.375, 6.062, 0.262], [7.322, 4.743, 4.207], [0.15, 2.955, 3.444], [4.905, 8.493, 4.152], [1.692, 0.359, 4.402], [7.706, 4.254, 8.694], [11.101, 7.743, 4.588], [0.924, 5.963, 9.164], [6.008, 9.075, 9.93], [8.917, 5.508, 0.08], [8.263, 6.728, 5.757]], "Si": [[7.922, 9.295, 1.511], [2.726, 2.401, 10.64], [7.208, 8.564, 8.891], [7.201, 3.32, 3.429], [6.465, 8.592, 3.841], [4.971, 1.317, 9.075], [7.963, 8.275, 6.298], [0.917, 0.028, 10.626], [4.065, 8.33, 5.533], [6.29, 3.91, 8.055], [2.327, 6.557, 1.844], [9.837, 4.175, 0.13], [0.936, 8.311, 5.723], [3.144, 0.516, 3.719], [4.196, 0.084, 6.393], [4.206, 5.45, 6.68], [2.236, 9.677, 1.65], [1.231, 0.169, 5.946], [10.009, 2.418, 2.708], [5.285, 2.908, 5.601], [1.922, 6.677, 8.043], [11.138, 6.25, 3.898], [6.832, 10.484, 10.239], [9.106, 3.356, 8.423], [10.527, 10.574, 1.864], [8.102, 6.142, 4.223], [1.437, 5.119, 10.477], [7.716, 6.576, 10.981]]}}, "structure_relaxed_by_dft": {"cubic_cell_side_angstrom": 11.113, "positions_angstrom": {"Ca": [[9.822, 6.483, 7.876], [10.467, 3.203, 5.609], [4.921, 4.765, 1.047], [2.968, 9.879, 8.785], [2.237, 3.908, 3.726], [5.178, 1.507, 1.827], [9.9, 11.017, 7.779]], "O": [[1.4, 1.52, 11.063], [0.522, 9.812, 6.122], [3.465, 2.027, 3.281], [10.642, 10.78, 0.27], [10.098, 0.794, 2.551], [2.11, 10.096, 0.059], [6.667, 9.522, 2.536], [0.844, 6.392, 2.485], [3.405, 1.361, 9.508], [4.532, 6.858, 6.019], [9.522, 5.931, 3.513], [7.887, 10.088, 9.001], [8.862, 1.89, 7.828], [4.355, 1.784, 6.239], [4.28, 11.032, 4.708], [0.139, 1.242, 6.364], [5.519, 2.804, 8.955], [9.934, 4.341, 7.437], [2.585, 0.111, 6.845], [9.532, 3.148, 1.348], [7.92, 7.831, 0.82], [8.661, 2.615, 3.683], [5.026, 0.194, 7.902], [0.744, 7.315, 7.026], [2.673, 5.453, 7.228], [0.767, 10.812, 9.049], [7.327, 9.134, 5.063], [7.625, 10.501, 0.484], [6.717, 8.143, 7.384], [3.834, 2.747, 0.576], [5.251, 5.156, 7.857], [3.364, 5.566, 2.579], [2.226, 3.788, 9.919], [4.302, 4.251, 5.503], [2.447, 8.252, 5.189], [6.256, 5.956, 11.001], [9.737, 3.298, 9.89], [0.226, 4.675, 0.285], [2.737, 8.133, 1.786], [0.616, 5.157, 4.854], [0.797, 9.863, 2.335], [6.047, 2.429, 4.244], [6.502, 3.289, 6.579], [3.289, 10.711, 2.337], [2.846, 7.77, 8.58], [5.843, 0.631, 10.289], [4.352, 9.483, 6.577], [8.068, 7.296, 9.46], [6.549, 3.319, 1.956], [9.334, 9.469, 2.21], [9.218, 8.701, 7.085], [7.091, 7.145, 3.419], [2.382, 6.046, 0.259], [7.286, 4.724, 4.188], [0.172, 2.95, 3.428], [4.869, 8.475, 4.126], [1.698, 0.353, 4.394], [7.698, 4.274, 8.677], [11.042, 7.736, 4.571], [0.913, 5.948, 9.144], [5.99, 9.043, 9.917], [8.905, 5.486, 0.075], [8.233, 6.701, 5.729]], "Si": [[7.905, 9.261, 1.508], [2.711, 2.389, 10.61], [7.179, 8.536, 8.859], [7.188, 3.294, 3.422], [6.43, 8.576, 3.819], [4.963, 1.318, 9.058], [7.933, 8.245, 6.276], [0.902, 0.022, 10.59], [4.041, 8.309, 5.515], [6.276, 3.919, 8.052], [2.338, 6.547, 1.839], [9.817, 4.148, 0.13], [0.909, 8.297, 5.71], [3.149, 0.529, 3.713], [4.193, 0.089, 6.381], [4.189, 5.438, 6.661], [2.25, 9.655, 1.642], [1.225, 0.183, 5.938], [9.995, 2.4, 2.704], [5.277, 2.9, 5.592], [1.906, 6.661, 8.019], [11.101, 6.245, 3.875], [6.816, 10.456, 10.216], [9.081, 3.349, 8.397], [10.504, 10.526, 1.873], [8.071, 6.12, 4.195], [1.438, 5.102, 10.45], [7.698, 6.547, 10.945]]}}, "run_times": ["melt and quench on the learned potential PET-MAD-S 1.6 (with VASP's single points, to correct its pressure), 6 runs (98 to 101 atoms): 5,686 to 7,205 s each on 4 vCPUs (AMD EPYC, Intel Xeon).", "r²SCAN+rVV10 relaxation in VASP, 6 runs (98 to 101 atoms): 302 to 748 s each on 16 vCPUs (AMD EPYC).", "r²SCAN response to a field in VASP, 4 runs (98 to 101 atoms): 1,607 to 2,098 s each on 16 vCPUs (AMD EPYC).", "r²SCAN+rVV10 force constants in VASP, 4 runs (98 to 101 atoms): 427 to 786 s each on 16 vCPUs (AMD EPYC, Intel Xeon).", "r²SCAN+rVV10 elastic constants in VASP, 6 runs (98 to 101 atoms): 879 to 1,283 s each on 16 vCPUs (AMD EPYC).", "HSE06 levels in VASP, 4 runs (98 to 101 atoms): 135 to 197 s each on 16 vCPUs (AMD EPYC, Intel Xeon).", "r²SCAN optical spectrum in VASP, 4 runs (98 to 101 atoms): 408 to 757 s each on 16 vCPUs (AMD EPYC, Intel Xeon).", "r²SCAN response to a field in VASP (again, by damped steps, as the Born charges had missed their sum rule) (98 atoms): 1,934 s on 16 vCPUs (AMD EPYC)."]}